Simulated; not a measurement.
{"material": "P6/mmm HfB₂(10-11) on P6₃/mmc V₂AlC(0001)", "family": "joints between two conductors", "design": {"substrate": "V2AlC", "film": "HfB2", "fit": 1}, "method": "One abrupt interface between two stoichiometric slabs in vacuum, at 0 K, with the film strained to the substrate. Indices are on the axes of each space group's standard setting. Each crystal was relaxed beforehand in r²SCAN+rVV10 in VASP. The learned potential PET-MAD ranked its faces and endings, and with D3 chose the arrangement, and but for magnetic metals and some other magnets set the film's thinning and inner displacements and each slab's far face, which DFT holds as they are. r²SCAN+rVV10 in our DFT code (PAW, 480 eV, dipole correction) relaxed up to 6 Å on each side of the interface, and the same atoms of each slab alone, for up to three pairs of endings. The values are those of the pair with the highest work of separation less the cost of its two cuts, which is the potential's less what the bare slabs gain in DFT.", "check_against_measurements": {"summary": "The works were compared with published values for 30 pairs. The 6 pairs of solid elements, whose values rest on estimated surface energies, were 0.27 J/m² off (root mean square), but the 24 of a metal on a carbide, nitride or boride, mostly measured as liquid drops and then raised by 28% (the median by which the solid metals' calculated surface energies exceed their liquids' measured surface tensions), were 1.3 J/m² too high on average, and their differences hardly beat predicting none (1.15 against 1.26 J/m²). The work functions of 41 faces, nearly all of elements, were 0.31 eV off, and 0.11 eV too low on average. Works between other compounds, and the distance, are unchecked. About a fifth of the library was added after this comparison: most of its magnets, ordered alloys and semimetals, every crystal of over 24 atoms, and those with Pr, Nd or a noble gas.", "properties": {"work of separation": {"bar": "missed, with an error in a change of 1.18 J/m², against a bar of 0.45 and 1.44 for predicting no change", "least_change_taken_as_resolved": "1.45 J/m²"}, "contact potential": {"bar": "missed, with an error in a change of 0.41 eV, against a bar of 0.30 and 0.82 for predicting no change", "least_change_taken_as_resolved": "0.45 eV"}}}, "warnings": ["Nothing tests how far the two crystals would react in time, or whether this interface could be grown. Other faces, endings or oxygen contents can give very different values."], "substrate": {"formula": "V2AlC", "space_group": "P6_3/mmc", "lattice_lengths_A": [2.88, 2.88, 13.097], "face": "(0001)", "cells_in_the_ending": 1, "outer_planes_before_relaxing": "V, C at 1.1 Å, V at 2.3 Å", "on_the_relaxed_bare_face": "each element's outermost atom lies at a depth of 0.0 Å for V, 1.0 Å for C and 4.4 Å for Al", "bare_work_function_eV": 4.91}, "film": {"formula": "HfB2", "space_group": "P6/mmm", "lattice_lengths_A": [3.133, 3.133, 3.475], "face": "(10-11)", "cells_in_the_ending": 1, "outer_planes_before_relaxing": "B, Hf at 0.4 Å, B at 0.7 Å, B at 2.1 Å", "on_the_relaxed_bare_face": "each element's outermost atom lies at a depth of 0.0 Å for B and 0.2 Å for Hf", "note": "The lattice lengths are the unstrained crystal's, and the bare levels the strained film's.", "bare_work_function_eV": 4.29}, "fit": "5 cells of HfB₂(10-11) on 9 of V₂AlC(0001), with [4-51-3] along [11-20], in 64.6 Å² and 162 atoms; the film is strained by −2.0% and −4.5% in the plane and +0.6% along its normal", "values": {"work_of_separation_J_per_m2": 4.57, "shortest_distance_across_A": 2.1, "contact_potential_eV": -0.62}, "standard_errors": {}, "definitions": {"work_of_separation_J_per_m2": "The energy to part the interface into two relaxed slabs, with the film still strained.", "shortest_distance_across_A": "The shortest distance between an atom of the substrate and one of the film.", "contact_potential_eV": "The film's work function less the substrate's, on the bare faces that join."}, "search": ["the learned potential PET-MAD, with D3's dispersion, relaxed 32 placings of 2 pairs of endings, and has a work of separation of 5.42 J/m² for this one", "V₂AlC ends, before relaxing and in one cell of its face, in V, C at 1.1 Å, V at 2.3 Å", "HfB₂ ends, before relaxing and in one cell of its face, in B, Hf at 0.4 Å, B at 0.7 Å, B at 2.1 Å"], "other_endings": [], "bonding": "shortest distance across 2.10 Å (B–V, the film's atom first); contacts within 1.17 times their covalent radii and 0.7 Å of both atoms' shortest: B–V 21.7 per nm² at 2.10–2.75 Å, Hf–V 10.8 per nm² at 2.61–2.88 Å", "structure": {"cell_A": [[8.639, 0.0, 0.0], [-4.32, 7.482, 0.0], [0.0, 0.0, 38.4]], "symbols": "Al V C V Al V C V Al V C V Al V C V Al V C V Al V C V Al V C V Al V C V Al V C V Al V C V Al V C V Al V C V Al V C V Al V C V Al V C V Al V C V Al V C V Al V C V B Hf B B Hf B B Hf B B Hf B B Hf B B Hf B B Hf B B Hf B B Hf B B Hf B B Hf B B Hf B B Hf B B Hf B B Hf B B Hf B B Hf B B Hf B B Hf B B Hf B B Hf B B Hf B B Hf B B Hf B B Hf B B Hf B B Hf B B Hf B B Hf B B Hf B", "substrate_atoms": 72, "positions_from_the_learned_potential_A": [[0.0, 1.67, 7.06], [1.44, 0.83, 9.26], [0.0, 0.0, 10.39], [0.0, 1.67, 11.52], [1.44, 0.83, 13.67], [-0.02, 1.69, 15.81], [8.6, 0.03, 16.93], [1.39, 0.91, 17.98], [-1.44, 4.16, 7.06], [0.0, 3.33, 9.26], [-1.44, 2.5, 10.39], [-1.44, 4.16, 11.52], [0.0, 3.33, 13.67], [-1.41, 4.16, 15.84], [-1.4, 2.5, 16.96], [0.13, 3.33, 18.21], [-2.88, 6.65, 7.06], [-1.44, 5.82, 9.26], [-2.88, 4.99, 10.39], [-2.88, 6.65, 11.52], [-1.44, 5.82, 13.67], [-2.89, 6.64, 15.85], [5.73, 5.03, 16.95], [-1.51, 5.72, 18.16], [2.88, 1.67, 7.06], [4.32, 0.83, 9.26], [2.88, 0.0, 10.39], [2.88, 1.67, 11.52], [4.32, 0.83, 13.67], [2.92, 1.64, 15.81], [-1.46, 7.45, 17.0], [4.29, 0.78, 18.16], [1.44, 4.16, 7.06], [2.88, 3.33, 9.26], [1.44, 2.5, 10.39], [1.44, 4.16, 11.52], [2.88, 3.33, 13.67], [1.44, 4.15, 15.81], [1.45, 2.51, 16.86], [2.91, 3.21, 18.01], [0.0, 6.65, 7.06], [1.44, 5.82, 9.26], [0.0, 4.99, 10.39], [0.0, 6.65, 11.52], [1.44, 5.82, 13.67], [-0.04, 6.63, 15.85], [0.0, 4.97, 16.99], [1.52, 5.82, 17.98], [5.76, 1.67, 7.06], [7.2, 0.83, 9.26], [5.76, 0.0, 10.39], [5.76, 1.67, 11.52], [7.2, 0.83, 13.67], [5.75, 1.65, 15.81], [1.39, 7.47, 16.92], [7.1, 0.81, 18.0], [4.32, 4.16, 7.06], [5.76, 3.33, 9.26], [4.32, 2.5, 10.39], [4.32, 4.16, 11.52], [5.76, 3.33, 13.67], [4.33, 4.18, 15.83], [4.37, 2.48, 16.95], [5.84, 3.39, 17.98], [2.88, 6.65, 7.06], [4.32, 5.82, 9.26], [2.88, 4.99, 10.39], [2.88, 6.65, 11.52], [4.32, 5.82, 13.67], [2.89, 6.64, 15.8], [2.92, 4.94, 16.94], [4.24, 5.94, 18.21], [-0.86, 3.87, 31.34], [-1.25, 6.2, 31.07], [6.18, 4.1, 30.83], [5.61, 3.12, 29.29], [-0.79, 4.0, 28.92], [-1.15, 6.37, 28.6], [-1.69, 5.43, 27.14], [5.73, 3.32, 26.79], [-0.66, 4.22, 26.44], [-1.21, 3.27, 25.0], [-1.56, 5.66, 24.65], [5.87, 3.56, 24.3], [0.14, 5.61, 22.87], [-1.08, 3.51, 22.5], [-1.42, 5.89, 22.17], [-1.97, 4.95, 20.7], [0.25, 5.83, 20.4], [-1.02, 3.75, 19.99], [5.19, 5.37, 31.34], [0.48, 0.21, 31.07], [3.59, 5.59, 30.83], [3.02, 4.61, 29.29], [5.26, 5.49, 28.92], [0.58, 0.39, 28.6], [4.36, 6.93, 27.14], [3.14, 4.82, 26.79], [-3.25, 5.72, 26.44], [4.84, 4.77, 25.0], [4.49, 7.15, 24.65], [3.27, 5.06, 24.29], [-2.45, 7.11, 22.87], [4.98, 5.0, 22.5], [-4.01, 7.38, 22.15], [4.09, 6.39, 20.67], [-2.32, 7.31, 20.4], [5.15, 5.16, 20.03], [2.6, 6.87, 31.34], [6.53, 1.71, 31.07], [1.0, 7.09, 30.83], [0.43, 6.11, 29.29], [2.67, 6.99, 28.92], [6.63, 1.89, 28.6], [6.08, 0.94, 27.14], [0.55, 6.32, 26.79], [2.79, 7.21, 26.44], [2.25, 6.26, 25.0], [6.22, 1.17, 24.65], [0.69, 6.55, 24.3], [7.92, 1.12, 22.87], [2.39, 6.5, 22.48], [6.37, 1.39, 22.16], [5.84, 0.45, 20.62], [-0.55, 1.32, 20.4], [2.55, 6.71, 19.86], [1.73, 2.38, 31.34], [1.35, 4.7, 31.07], [0.13, 2.6, 30.83], [-0.43, 1.62, 29.29], [1.8, 2.5, 28.92], [1.45, 4.88, 28.6], [0.9, 3.93, 27.14], [-0.32, 1.83, 26.79], [1.93, 2.72, 26.44], [1.38, 1.77, 25.0], [1.03, 4.16, 24.65], [-0.18, 2.06, 24.29], [2.72, 4.12, 22.87], [1.51, 2.02, 22.48], [1.16, 4.4, 22.14], [0.57, 3.44, 20.66], [2.82, 4.36, 20.4], [1.63, 2.25, 19.88], [4.33, 0.88, 31.34], [3.94, 3.2, 31.07], [2.73, 1.1, 30.83], [2.16, 0.13, 29.29], [4.39, 1.0, 28.92], [4.04, 3.38, 28.6], [3.49, 2.44, 27.14], [2.28, 0.33, 26.79], [4.52, 1.23, 26.44], [3.97, 0.28, 25.0], [3.62, 2.67, 24.65], [2.41, 0.57, 24.29], [5.32, 2.61, 22.87], [4.12, 0.52, 22.53], [3.74, 2.91, 22.16], [3.19, 1.98, 20.62], [5.4, 2.76, 20.45], [4.21, 0.69, 20.23]], "relaxed_positions_A": [[0.0, 1.67, 7.06], [1.44, 0.83, 9.26], [0.0, 0.0, 10.39], [0.0, 1.67, 11.52], [1.44, 0.83, 13.67], [-0.02, 1.69, 15.81], [8.6, 0.04, 16.94], [1.39, 0.91, 17.99], [-1.44, 4.16, 7.06], [0.0, 3.33, 9.26], [-1.44, 2.5, 10.39], [-1.44, 4.16, 11.52], [0.0, 3.33, 13.67], [-1.41, 4.17, 15.83], [-1.4, 2.51, 16.94], [0.14, 3.34, 18.21], [-2.88, 6.65, 7.06], [-1.44, 5.82, 9.26], [-2.88, 4.99, 10.39], [-2.88, 6.65, 11.52], [-1.44, 5.82, 13.67], [-2.9, 6.65, 15.84], [5.73, 5.04, 16.95], [-1.5, 5.73, 18.16], [2.88, 1.67, 7.06], [4.32, 0.83, 9.26], [2.88, 0.0, 10.39], [2.88, 1.67, 11.52], [4.32, 0.83, 13.67], [2.92, 1.64, 15.81], [-1.47, 7.46, 16.99], [4.3, 0.77, 18.12], [1.44, 4.16, 7.06], [2.88, 3.33, 9.26], [1.44, 2.5, 10.39], [1.44, 4.16, 11.52], [2.88, 3.33, 13.67], [1.44, 4.16, 15.81], [1.45, 2.51, 16.87], [2.92, 3.22, 18.0], [0.0, 6.65, 7.06], [1.44, 5.82, 9.26], [0.0, 4.99, 10.39], [0.0, 6.65, 11.52], [1.44, 5.82, 13.67], [-0.04, 6.63, 15.85], [0.0, 4.98, 16.98], [1.51, 5.8, 17.99], [5.76, 1.67, 7.06], [7.2, 0.83, 9.26], [5.76, 0.0, 10.39], [5.76, 1.67, 11.52], [7.2, 0.83, 13.67], [5.75, 1.66, 15.8], [1.4, 7.47, 16.91], [7.1, 0.84, 18.01], [4.32, 4.16, 7.06], [5.76, 3.33, 9.26], [4.32, 2.5, 10.39], [4.32, 4.16, 11.52], [5.76, 3.33, 13.67], [4.33, 4.18, 15.83], [4.38, 2.47, 16.94], [5.86, 3.39, 17.98], [2.88, 6.65, 7.06], [4.32, 5.82, 9.26], [2.88, 4.99, 10.39], [2.88, 6.65, 11.52], [4.32, 5.82, 13.67], [2.88, 6.65, 15.8], [2.92, 4.95, 16.95], [4.24, 5.95, 18.21], [-0.86, 3.89, 31.4], [-1.25, 6.21, 31.13], [6.18, 4.11, 30.88], [5.61, 3.14, 29.35], [-0.79, 4.01, 28.97], [-1.15, 6.39, 28.66], [-1.69, 5.45, 27.2], [5.73, 3.34, 26.85], [-0.66, 4.24, 26.5], [-1.21, 3.29, 25.06], [-1.56, 5.67, 24.7], [5.86, 3.56, 24.35], [0.13, 5.62, 22.9], [-1.09, 3.51, 22.52], [-1.44, 5.89, 22.2], [-1.99, 4.94, 20.71], [0.23, 5.83, 20.42], [-1.04, 3.73, 19.99], [5.19, 5.39, 31.4], [0.48, 0.23, 31.13], [3.59, 5.61, 30.88], [3.02, 4.63, 29.35], [5.25, 5.51, 28.97], [0.58, 0.41, 28.66], [4.35, 6.94, 27.2], [3.14, 4.84, 26.85], [-3.26, 5.73, 26.5], [4.83, 4.78, 25.06], [4.48, 7.16, 24.69], [3.27, 5.07, 24.34], [-2.46, 7.11, 22.9], [4.96, 5.0, 22.52], [-4.02, 7.38, 22.17], [4.06, 6.38, 20.69], [-2.33, 7.3, 20.43], [5.12, 5.16, 20.04], [2.59, 6.88, 31.4], [6.53, 1.72, 31.13], [0.99, 7.1, 30.88], [0.43, 6.13, 29.35], [2.66, 7.01, 28.97], [6.63, 1.9, 28.66], [6.08, 0.96, 27.2], [0.55, 6.33, 26.85], [2.79, 7.23, 26.5], [2.24, 6.28, 25.06], [6.21, 1.18, 24.69], [0.68, 6.56, 24.35], [7.91, 1.11, 22.9], [2.38, 6.5, 22.51], [6.36, 1.39, 22.18], [5.82, 0.44, 20.66], [-0.57, 1.31, 20.43], [2.53, 6.72, 19.88], [1.73, 2.39, 31.4], [1.34, 4.72, 31.13], [0.13, 2.62, 30.88], [-0.44, 1.64, 29.35], [1.8, 2.52, 28.97], [1.44, 4.89, 28.66], [0.9, 3.95, 27.2], [-0.32, 1.84, 26.85], [1.93, 2.74, 26.5], [1.38, 1.79, 25.06], [1.03, 4.17, 24.69], [-0.18, 2.07, 24.34], [2.71, 4.12, 22.9], [1.5, 2.02, 22.52], [1.14, 4.4, 22.17], [0.56, 3.42, 20.68], [2.79, 4.35, 20.42], [1.63, 2.24, 19.91], [4.32, 0.9, 31.4], [3.94, 3.22, 31.13], [2.72, 1.12, 30.88], [2.16, 0.14, 29.35], [4.39, 1.02, 28.97], [4.04, 3.4, 28.66], [3.49, 2.45, 27.2], [2.27, 0.35, 26.85], [4.52, 1.24, 26.5], [3.97, 0.29, 25.06], [3.62, 2.68, 24.7], [2.4, 0.57, 24.35], [5.31, 2.62, 22.89], [4.1, 0.52, 22.55], [3.72, 2.91, 22.19], [3.17, 1.96, 20.68], [5.39, 2.74, 20.46], [4.2, 0.7, 20.21]], "largest_force_eV_per_A": 0.027}, "run_times": ["structure search with the learned potential PET-MAD and D3 (162 atoms): 297 s on 16 vCPUs (AMD EPYC).", "r²SCAN+rVV10 relaxation of a slab in our DFT code, 3 runs (72 to 162 atoms): 32 to 276 s each on 16 vCPUs (AMD EPYC).", "r²SCAN+rVV10 single point of a slab in our DFT code, 3 runs (72 to 162 atoms): 36 to 260 s each on 16 vCPUs (AMD EPYC)."]}